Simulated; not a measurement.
{"formula": "MoCr22C6", "space_group": "Fm-3m", "property": "relaxed structure and formation energy", "method": {"name": "r²SCAN", "program": "dft", "known_error": "On magnetic metals in our tests, it missed measured formation enthalpies by 0.08 eV per atom and volumes by 2% on average. Its competing phases and elements may have used any of our builds. Put on one zero, their energies agreed within 0.13 meV per atom in nine of ten, but about one magnetic run in fifty ended in another state."}, "notes": ["A learned potential took the relaxation's first steps, and DFT finished it. No distortion of lower symmetry was looked for, except any that an order of spins or orbitals brings, so the crystal may be unstable against one.", "The hull is built from a list of measured and predicted phases of these elements, in the same method. Most of those were relaxed by a learned potential and then loosely by DFT, which in a few left the potential's cell as it was.", "In our tests the cohesive energies of 22 transition metals missed by 0.4 eV per atom on average, and a compound carries its elements' errors in proportion.", "The states at the Fermi level are averaged over about 0.1 eV.", "A label such as Cr1 counts that element's sites, in the structure's order.", "The formation energy is relative to bcc Mo, antiferromagnetic bcc Cr and graphite.", "Our list of phases has no other structure of this formula, so none was compared.", "The relaxed crystal is itself among the listed phases, one from the Materials Project.", "r²SCAN puts the magnetic metals Cr, Fe and Co too low in energy beside many of their compounds, so one that has been made can seem unstable, most of all where that element is among its competing phases. In our tests, the formation energies of CoSb, Co₂P, Zr₂Co, HfCo₂, FeGe, FeSi and Cr₃Si lay about 0.1 to 0.2 eV per atom above measured ones, but those of Pt's alloys with Cr or Fe (CrPt₃, FePt, FePt₃ and Fe₃Pt) lay about as far below.", "r²SCAN can give a metal moments that are too large, or that the real one lacks, and can choose the wrong order."], "caution": "Some of these results are doubtful; see the notes after them.", "structure": {"cell": {"a": 10.717}, "sites": [["Mo", "4a", 0, 0, 0], ["Cr", "8c", 0.25, 0.25, 0.25], ["Cr", "32f", 0.3826, 0.3826, 0.3826], ["Cr", "48h", 0, 0.1716, 0.1716], ["C", "24e", 0.2729, 0, 0]], "relaxed_in": "r²SCAN", "before_relaxation": {"source": "a calculated one from the Materials Project", "space_group": "Fm-3m", "cell": {"a": 10.609}, "sites": [["Mo", "4a", 0, 0, 0], ["Cr", "8c", 0.25, 0.25, 0.25], ["Cr", "32f", 0.3818, 0.3818, 0.3818], ["Cr", "48h", 0, 0.1725, 0.1725], ["C", "24e", 0.2755, 0, 0]]}}, "values": {"formation_energy_eV_per_atom": 0.115, "energy_above_hull_meV_per_atom": 128, "cohesive_energy_eV_per_atom": 4.3, "band_gap_eV": 0.0, "states_at_fermi_level_per_eV_per_atom": 0.6, "unenhanced_sommerfeld_coefficient_mJ_per_K2_per_mol_of_atoms": 1.43, "density_g_per_cm3": 7.08, "volume_Å3_per_atom": 10.61, "magnetic_order": "antiferromagnetic", "kind_of_order_is_decided_in_this_method": true, "net_moment_μB_per_formula_unit": 0.0, "dimensions_of_bonding": 3, "is_polar": false, "nearest_neighbours_Å": {"Cr–C": 2.13, "Cr–Cr": 2.38, "Mo–Cr": 2.6}, "neighbours": {"Mo": "12 Cr at 2.60 Å", "Cr1": "16 Cr (4 at 2.46 and 12 at 2.93 Å)", "Cr2": "3 C at 2.13 Å and 10 Cr (1 at 2.46, 3 at 2.52 and 6 at 2.65 Å)", "Cr3": "2 C at 2.14 Å (151° apart), 11 Cr at 2.38 to 2.93 Å and 1 Mo at 2.60 Å", "C": "8 Cr (4 at 2.13 and 4 at 2.14 Å) [CCr₈ square antiprism]"}, "lowest_mixture_of_other_formulas": [{"formula": "Cr", "share_of_atoms": 0.5}, {"formula": "Cr3C2", "space_group": "Pnma", "share_of_atoms": 0.431, "formation_energy_eV_per_atom": -0.004, "structure_is_from": "the Materials Project"}, {"formula": "MoC", "space_group": "P-6m2", "share_of_atoms": 0.069, "formation_energy_eV_per_atom": -0.159, "structure_is_from": "the Materials Project"}], "energy_above_that_mixture_meV_per_atom": 128}, "notes_on_the_results": {"notes": ["Through its 3 C, Cr2 shares edges with 3 Cr, and corners with 15 Cr (Cr–C–Cr 77 to 142°). Through its 2 C, Cr3 shares corners with 14 Cr (Cr–C–Cr 75 to 142°). That count leaves out Mo.", "In its magnetic order, a distortion strains the crystal by up to 0.5% and shifts atoms by up to 0.04 Å, which is averaged out in the structure that is given."]}, "run_times": {"relaxation_and_ground_state": ["The learned potential PET-OMat, first guess at the structure, which DFT may not use (29 atoms): 12 s on 4 vCPUs (AMD EPYC).", "r²SCAN single point, 21 runs (29 atoms, spin-polarised): from 51 s (3×3×3 k-mesh) to 86 min (6×6×6 k-mesh, light settings) on 4 vCPUs, summing to 8.4 h.", "r²SCAN single point, 26 runs (spin-polarised, light settings): from 1.7 min to 24 min (both of those: 29 atoms, 6×6×6 k-mesh) on 32 vCPUs, summing to 3.4 h.", "r²SCAN single point, 17 runs (29 atoms, spin-polarised, light settings): from 68 s to 18 min (both of those: 6×6×6 k-mesh) on 16 vCPUs, summing to 88 min.", "r²SCAN single point, 12 runs (spin-polarised, light settings): from 11 s to 5.5 min (both of those: 29 atoms, 6×6×6 k-mesh) on one H100 GPU, summing to 25 min.", "r²SCAN relaxation (29 atoms, 5×5×5 k-mesh, spin-polarised, 7 steps): 5 s on one H100 GPU.", "r²SCAN relaxation, 3 runs (29 atoms, 5×5×5 k-mesh, spin-polarised): from 32 s (6 steps) to 17 min (20 steps) on 16 vCPUs (AMD EPYC), summing to 21 min.", "r²SCAN single point, 12 runs (29 atoms): from 11 s (6×6×6 k-mesh, light settings) to 8.1 min (6×6×6 k-mesh, spin-polarised, light settings) on 4 vCPUs, summing to 23 min.", "r²SCAN single point, 9 runs (29 atoms, spin-polarised): from 10 s (7×7×7 k-mesh) to 5.7 min (6×6×6 k-mesh, light settings) on 16 vCPUs, summing to 27 min.", "r²SCAN single point, 2 runs (29 atoms, 6×6×6 k-mesh, spin-polarised, light settings): 5 to 6 s each on one H100 GPU.", "r²SCAN single point, with its SCF unconverged, 6 runs (29 atoms, spin-polarised, light settings): from 3.0 min (5×5×5 k-mesh) to 53 min (6×6×6 k-mesh) on 4 vCPUs, summing to 2.6 h.", "r²SCAN single point, with its SCF unconverged, 7 runs (29 atoms, 6×6×6 k-mesh, spin-polarised, light settings): 18 to 45 min each on 16 vCPUs, summing to 2.9 h.", "r²SCAN single point with band energies, 2 runs (29 atoms, 7×7×7 k-mesh, spin-polarised): 4.6 min (bands at 210 k-points) and 4.8 min (bands at 211 k-points) on 16 vCPUs (AMD EPYC).", "Together these used 239 vCPU-hours and 26 min of an H100."]}}